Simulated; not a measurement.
{"formula": "BaMg3In9", "space_group": "C2/m", "property": "orbital make-up of the electronic states", "method": {"name": "r²SCAN, with Löwdin's projections of the states", "program": "our DFT code", "known_error": "In our tests on 61 crystals, our DFT code and VASP agreed within 0.05 eV on a centre and 1 point on a share nine times in ten, but another choice of orbitals often changes a share by 10 to 60% of itself, and typically moves a centre by 0.1 eV, or by 0.3 for an early metal's d and 0.7 for a metal's p."}, "notes": ["Our DFT code projects the states on free atoms' orbitals, made orthogonal by Löwdin's method, and our own script averages over energy, so counts and shares are approximate.", "A shell's centre is the mean energy of the middle 80% of its filled states, over all its element's atoms, and its marks are the means around their 10% and 90% points. Its count includes its share of the bonds, so a formally empty shell has one too.", "Energies are from the Fermi level, and states are counted down to −17 eV. A shell may have gaps between its marks, so its centre is a mean and needn't be a level. Weight in a distant band can pull a mark far out, and the centre too.", "Densities of states are of both spins, and are converged to about 5%, except beside narrow peaks and in dips. Those at the Fermi level are averaged over about 0.1 eV, so beside a steep edge they take in its tail.", "The rest of the states lies in shells that aren't named, such as most elements' outer s, or in no orbital, as between the atoms. Most metals' empty p shells aren't projected on, so their neighbours' counts and shares take in part of that weight.", "The empty d shell of Ba is projected on for the shares, and not for the counts.", "The d shell of Ba is wide enough to take in part of the neighbours' states, so its weight at the Fermi level can be too high.", "These states are calculated without spin–orbit coupling, which would split Ba 5p and In 5p."], "structure": {"cell": {"a": 6.233, "b": 15.09, "c": 7.825, "beta": 112.13}, "sites": [["Ba", "2a", 0, 0, 0], ["Mg", "2d", 0, 0.5, 0.5], ["Mg", "4e", 0.25, 0.25, 0], ["In", "2c", 0, 0, 0.5], ["In", "8j", 0.1021, 0.3888, 0.2198], ["In", "8j", 0.1775, 0.1773, 0.3487]], "relaxed_in": "r²SCAN", "starting_structure": "a calculated one from the Alexandria database"}, "values": {"filled_shells": {"Ba 5p": {"electrons_per_atom": 6.0, "centre_eV": -14.24, "lower_mark_eV": -14.3, "upper_mark_eV": -14.1}, "In 5s": {"electrons_per_atom": 1.4, "centre_eV": -5.06, "lower_mark_eV": -8.4, "upper_mark_eV": -1.2}, "In 5p": {"electrons_per_atom": 2.2, "centre_eV": -3.14, "lower_mark_eV": -7.3, "upper_mark_eV": -0.6}}, "states_at_the_fermi_level_per_eV_per_atom": 0.4, "mean_states_per_eV_per_atom_in_ranges_from_the_fermi_level": {"−1.5 to 0 eV": 0.39, "−0.3 to 0 eV": 0.39, "0 to 0.3 eV": 0.42, "0 to 1.5 eV": 0.46}, "shares_at_the_fermi_level_percent": {"In 5p": 58, "In 5s": 23, "Ba 5d": 8, "the rest": 11}, "states_at_the_fermi_level_per_eV_per_atom_of_its_element": {"Ba 5d": 0.39, "In 5s": 0.13, "In 5p": 0.33}}, "ground_state": {"method": "r²SCAN", "program": "our DFT code", "energy_above_hull_meV_per_atom": 50, "magnetic_order": "none"}, "notes_on_the_results": {"notes": ["Within 1.5 eV of the Fermi level the density of states, per eV and atom and averaged over about 0.1 eV, is highest (0.52) at +1.15 eV. Within 1.5 eV of the Fermi level it is lowest (0.37) at −1.10 eV."]}, "run_times": {"this_property": ["Our DFT code, r²SCAN single point with density of states, 2 runs (13 atoms, 245 k-points, 1,296-point k-mesh for the density of states): 69 to 71 s each on 16 vCPUs (AMD EPYC).", "Of these, the runs added for the analysis of the shells (methods run: r²SCAN) used 18 vCPU-minutes.", "Of these, the runs added for the analysis of the Fermi level (methods run: r²SCAN) used 19 vCPU-minutes.", "A calculation may also rest on runs that weren't added for it."]}}